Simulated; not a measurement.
{"formula": "Cr2XeF10", "space_group": "P-1", "property": "band gap", "method": {"name": "HSE06, without phonons or spin–orbit coupling, but for the values that name the coupling", "program": "dft", "known_error": "In our tests on 44 magnetic insulators of 3d metals, HSE06 missed the measured gap, mostly an edge of absorption, by 0.7 eV on average, and was usually too wide."}, "notes": ["Excitations within a partly filled d shell can absorb light far below this gap.", "That is with the moments along c, and is only an estimate, since a magnet's band edges may be other states in the two methods.", "Coordinates of k are in the reciprocal axes of the conventional cell.", "The remaining notes are on the crystal's structure and ground state.", "r²SCAN+U+rVV10 can choose the wrong magnetic order, or give one to a crystal that really has none."], "caution": "The crystal's structure or ground state is in some doubt; see the notes after the results.", "values": {"band_gap_eV": 2.65, "gap_type": "direct", "valence_top_at": "zone-boundary point k = (0, 0, 0.5)", "conduction_bottom_at": "zone-boundary point k = (0, 0, 0.5)", "least_direct_gap_eV": 2.65, "band_gap_with_spin_orbit_eV": 2.65, "sizes_of_the_largest_moments_within_atomic_spheres_μB": {"Cr": 1.57}}, "structure": {"cell": {"a": 8.356, "b": 9.118, "c": 10.274, "alpha": 77.2, "beta": 81.11, "gamma": 87.84}, "sites": [["Cr", "2i", 0.0856, 0.3406, 0.2085], ["Cr", "2i", 0.1039, 0.7443, 0.0608], ["Cr", "2i", 0.2143, 0.2522, 0.5241], ["Cr", "2i", 0.2899, 0.0802, 0.8749], ["Xe", "2i", 0.2999, 0.8784, 0.4301], ["Xe", "2i", 0.4223, 0.4843, 0.7745], ["F", "2i", 0.0554, 0.6496, 0.926], ["F", "2i", 0.0611, 0.5635, 0.1845], ["F", "2i", 0.0674, 0.1275, 0.5109], ["F", "2i", 0.0895, 0.654, 0.6744], ["F", "2i", 0.0946, 0.3886, 0.5781], ["F", "2i", 0.1066, 0.1494, 0.2291], ["F", "2i", 0.1036, 0.8394, 0.1871], ["F", "2i", 0.1306, 0.2233, 0.9204], ["F", "2i", 0.1291, 0.9287, 0.9263], ["F", "2i", 0.2213, 0.3493, 0.3395], ["F", "2i", 0.2154, 0.1389, 0.7056], ["F", "2i", 0.2541, 0.3927, 0.0827], ["F", "2i", 0.262, 0.6787, 0.4023], ["F", "2i", 0.3068, 0.7059, 0.0277], ["F", "2i", 0.3375, 0.0457, 0.0348], ["F", "2i", 0.3617, 0.0925, 0.4596], ["F", "2i", 0.405, 0.3306, 0.5222], ["F", "2i", 0.4259, 0.9627, 0.806], ["F", "2i", 0.4099, 0.7003, 0.7382], ["F", "2i", 0.4452, 0.2393, 0.8161]], "relaxed_in": "r²SCAN+U+rVV10 (U = 1 eV on Cr)", "starting_structure": "a calculated one from the Materials Project"}, "ground_state": {"method": "r²SCAN+U+rVV10", "program": "dft", "energy_above_hull_meV_per_atom": 3, "band_gap_eV": 0.87, "band_gap_with_spin_orbit_eV": 0.87, "magnetic_order": "ferrimagnetic", "kind_of_order_is_decided_in_this_method": false}, "notes_on_the_results": {"notes": ["Both edges belong to the majority spin.", "Spin–orbit coupling doesn't change the gap in r²SCAN+U+rVV10 on this structure, and so is taken not to change HSE06's.", "The remaining notes are on the crystal's structure and ground state.", "The magnetic order is undecided, since the lowest states are too close to rank with confidence."]}, "run_times": {"this_property": ["HSE06 single point with band energies (52 atoms, 12 k-points, bands at 6 k-points, spin-polarised): 2.1 min on 32 vCPUs (Intel Xeon)."]}}